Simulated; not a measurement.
{"formula": "Ti5RhIr6", "space_group": "Immm", "property": "relaxed structure and formation energy", "method": {"name": "r²SCAN", "program": "dft", "known_error": "On alloys and other crystals with few anions or none in our tests, it missed measured formation enthalpies by 0.05 eV per atom and volumes by 1.5% on average. Its competing phases and elements may have used any of our builds. Put on one zero, their energies agreed within 0.13 meV per atom in nine of ten, but about one magnetic run in fifty ended in another state."}, "notes": ["A learned potential took the relaxation's first steps, and DFT finished it. No distortion of lower symmetry was looked for, except any that an order of spins or orbitals brings, so the crystal may be unstable against one.", "The values with spin–orbit coupling rest on a further run, with no atom moved. All the others leave it out.", "The hull is built from a list of measured and predicted phases of these elements, in the same method. Most of those were relaxed by a learned potential and then loosely by DFT, which in a few left the potential's cell as it was.", "In our tests the cohesive energies of 22 transition metals missed by 0.4 eV per atom on average, and a compound carries its elements' errors in proportion.", "The states at the Fermi level are averaged over about 0.1 eV.", "A label such as Ti1 counts that element's sites, in the structure's order.", "The formation energy is relative to ω-Ti (lower in r²SCAN than its usual form), fcc Rh and fcc Ir.", "Our list of phases has no other structure of this formula, so none was compared."], "values": {"formation_energy_eV_per_atom": -0.903, "energy_above_hull_meV_per_atom": 12, "cohesive_energy_eV_per_atom": 6.87, "band_gap_eV": 0.0, "states_at_fermi_level_per_eV_per_atom": 0.46, "unenhanced_sommerfeld_coefficient_mJ_per_K2_per_mol_of_atoms": 1.08, "density_g_per_cm3": 14.08, "volume_Å3_per_atom": 14.7, "magnetic_order": "none", "formation_energy_with_spin_orbit_eV_per_atom": -0.894, "band_gap_with_spin_orbit_eV": 0.0, "states_at_fermi_level_with_spin_orbit_per_eV_per_atom": 0.47, "dimensions_of_bonding": 3, "is_polar": false, "nearest_neighbours_Å": {"Ti–Ir": 2.56, "Ti–Rh": 2.67}, "neighbours": {"Ti1": "8 Ir (4 at 2.56 and 4 at 2.63 Å) and 4 Ti at 3.05 Å [distorted cuboctahedron]", "Ti2": "8 Ir (2 at 2.62, 4 at 2.80 and 2 at 2.86 Å), 2 Rh at 2.67 Å and 2 Ti at 2.97 Å [cuboctahedron]", "Ti3": "8 Ir (2 at 2.61, 4 at 2.62 and 2 at 2.73 Å) and 4 Ti (2 at 2.97 and 2 at 3.05 Å) [distorted cuboctahedron]", "Rh": "4 Ti at 2.67 Å and 8 Ir (4 at 2.79 and 4 at 2.85 Å) [cuboctahedron]", "Ir1": "6 Ti (2 at 2.56, 2 at 2.62 and 2 at 2.73 Å), 2 Rh at 2.85 Å and 5 Ir (4 at 2.91 and 1 at 3.07 Å)", "Ir2": "7 Ti at 2.61 to 2.86 Å, 1 Rh at 2.79 Å and 4 Ir (2 at 2.88 and 2 at 2.91 Å)"}, "lowest_mixture_of_other_formulas": [{"formula": "Ti3Ir4", "space_group": "P-1", "share_of_atoms": 0.778, "formation_energy_eV_per_atom": -0.93, "structure_is_by_analogy": true}, {"formula": "Ti3Rh5", "space_group": "Pbam", "share_of_atoms": 0.133, "formation_energy_eV_per_atom": -0.838, "structure_is_from": "the Materials Project"}, {"formula": "Ti3Ir5", "space_group": "Cmmm", "share_of_atoms": 0.089, "formation_energy_eV_per_atom": -0.89, "structure_is_from": "Alexandria"}], "energy_above_that_mixture_meV_per_atom": 12}, "structure": {"cell": {"a": 4.097, "b": 7.024, "c": 12.259}, "sites": [["Ti", "2a", 0, 0, 0], ["Ti", "4i", 0, 0, 0.3601], ["Ti", "4j", 0.5, 0, 0.1841], ["Rh", "2d", 0.5, 0, 0.5], ["Ir", "4h", 0, 0.2816, 0.5], ["Ir", "8l", 0, 0.2318, 0.1684]], "relaxed_in": "r²SCAN", "before_relaxation": {"source": "a guess, made by putting other elements into another crystal's structure, and relaxing or resizing it with learned potentials", "space_group": "Immm", "cell": {"a": 4.125, "b": 7.005, "c": 12.278}, "sites": [["Ti", "2a", 0, 0, 0], ["Ti", "4i", 0, 0, 0.3608], ["Ti", "4j", 0.5, 0, 0.184], ["Rh", "2d", 0.5, 0, 0.5], ["Ir", "4h", 0, 0.2828, 0.5], ["Ir", "8l", 0, 0.231, 0.1683]]}}, "notes_on_the_results": {"notes": ["The relaxed crystal is itself among the listed phases, one built by analogy with a form of Ti₅VIr₆.", "No lower state came from starting with parallel or opposed spins."]}, "run_times": {"relaxation_and_ground_state": ["The learned potential PET-MAD, first guess at the structure, which DFT may not use (12 atoms): 17 s on 4 vCPUs (AMD EPYC).", "r²SCAN single point, 8 runs (12 atoms): from 13 s (48 k-points, spin-polarised) to 30 s (480 k-points) on 4 vCPUs (AMD EPYC), summing to 2.6 min.", "r²SCAN single point, 4 runs (24 atoms, spin-polarised, light settings): from 22 s (96 k-points) to 34 s (144 k-points) on 16 vCPUs (AMD EPYC), summing to 1.8 min.", "r²SCAN relaxation, 2 runs (12 atoms): 12 s (243 k-points, 5 steps) and 18 s (480 k-points, 4 steps) on 16 vCPUs (AMD EPYC).", "r²SCAN single point with band energies (12 atoms, 240 k-points, bands at 192 k-points): 16 s on 16 vCPUs (AMD EPYC).", "r²SCAN single point with density of states (12 atoms, 135 k-points, 1,080-point k-mesh for the density of states): 13 s on 16 vCPUs (AMD EPYC).", "r²SCAN+SOC single point with density of states (12 atoms, 135 k-points, 1,080-point k-mesh for the density of states): 39 s on 16 vCPUs (AMD EPYC).", "Together these used 66 vCPU-minutes."]}}